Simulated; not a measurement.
{"formula": "KPO3", "space_group": "Pnma", "property": "refractive index and optical absorption", "method": {"name": "r²SCAN by independent particles, moved to HSE06's gap, without excitons, local fields, phonons or spin–orbit coupling", "program": "dft", "known_error": "In our tests on 54 crystals with direct gaps over 1.2 eV, it missed the refractive index measured below the gap by 3% on average, while Abbe numbers were about a quarter too high, and absorption near the edge was often only half the measured."}, "notes": ["The onsets share the error of HSE06's gap. In our tests on 19 crystals other than halides to which it gave over 6 eV, HSE06 missed the measured gap, mostly an edge of absorption, by 0.65 eV on average, and was usually too narrow.", "The remaining notes are on the crystal's structure and ground state.", "The gap in r²SCAN is typically 20 to 30% too narrow, by our tests."], "caution": "The crystal's structure or ground state is in some doubt; see the notes after the results.", "values": {"refractive_index_at_long_wavelengths": 1.5, "electronic_permittivity": 2.26, "refractive_index_at_589_nm": 1.51, "refractive_index_at_589_nm_by_polarisation": {"along a": 1.5, "along b": 1.53, "along c": 1.51}, "birefringence_at_long_wavelengths": 0.029, "birefringence_at_589_nm": 0.031, "abbe_number": 82, "onset_of_direct_absorption_at_1_per_μm_eV": 8.06, "onset_above_band_gap_eV": 1.26, "onset_of_direct_absorption_at_10_per_μm_eV": 8.97, "direct_absorption_at_589_nm_per_μm": 0, "efficiency_of_an_ideal_solar_cell_0.5_μm_thick_by_direct_absorption_percent": 0.0}, "measured": ["Measured on KPO3 (amorphous): refractive index 1.474 (at 546.1 nm).", "Measured on KPO3 (phase not stated): refractive index 1.465 (at 589 nm, in the basal plane).", "Measured on KPO3 (phase not stated): refractive index 1.483 (at 589 nm, along c)."], "structure": {"cell": {"a": 4.451, "b": 5.832, "c": 12.434}, "sites": [["K", "4c", 0.2234, 0.25, 0.0918], ["P", "4c", 0.3286, 0.25, 0.8275], ["O", "4c", 0.1768, 0.25, 0.7094], ["O", "8d", 0.2316, 0.53, 0.384]], "relaxed_in": "r²SCAN", "starting_structure": "a calculated one from the Materials Project"}, "ground_state": {"method": "r²SCAN", "program": "dft", "energy_above_hull_meV_per_atom": 13, "magnetic_order": "none"}, "notes_on_the_results": {"notes": ["Every transition is moved up by 1.11 eV, which makes the least direct gap 6.80 eV, as in HSE06. That is also its band gap.", "The transition across r²SCAN's least direct gap, at Γ, is weak: its Kane energy 2|p|²/m is 0.21 eV, as a mean over polarisations (0.00 along a, 0.64 along b and 0.00 along c). The first transition at that point whose mean Kane energy is 1 eV or more lies 1.32 eV higher.", "Direct absorption that is under 1 per μm, but can still matter in a thick piece, begins at the least direct gap of 6.80 eV.", "Some polarisation reaches 1 per μm at 7.11 eV, and at 8.31 eV all of them do, a spread of 1.20 eV. By axis, it is first reached at 8.10 eV along a, 7.11 eV along b and 8.31 eV along c.", "Up to 14 eV, the mean ε₂, smoothed by 0.1 eV, has peaks of 2.6 at 11.6 eV and 2.4 at 13.4 eV.", "The remaining notes are on the crystal's structure and ground state.", "The crystal lies 13 meV per atom above another structure of this formula, one from the Materials Project in space group P2_1/c."]}, "run_times": {"this_property": ["HSE06 single point with band energies (20 atoms, 18 k-points, bands at 8 k-points): 20 s on 16 vCPUs (AMD EPYC).", "r²SCAN single point with independent-particle optics (20 atoms, 60 k-points, 30-point k-mesh for the optics, 135 bands, k·p interpolation between the k-points): 62 s on 4 vCPUs (AMD EPYC).", "r²SCAN single point with independent-particle optics (20 atoms, 60 k-points, 1 k-point for the optics, 45 empty bands): 23 s on 4 vCPUs (AMD EPYC).", "Together these used 11 vCPU-minutes."]}}